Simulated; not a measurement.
{"formula": "Ba5Mg2", "space_group": "Ibam", "property": "Bader charges", "method": {"name": "r²SCAN, with Bader's analysis of the density", "program": "our DFT code", "known_error": "In our tests on over 100 crystals, our DFT code's and VASP's mean charges of an element differed by 0.01 e in the median, and by about 0.3 e at most, in perchlorates, where our DFT code's match a calculation with all the electrons."}, "notes": ["Sites are numbered by element in the order of the structure's list, and are given only where an element's atoms differ by 0.05 e or more.", "A Bader charge is not an oxidation state: in a salt it's usually smaller, and in an alloy it also counts how the atoms share the space.", "Our own script averages the atoms' charges, and gives any maximum of the density on a bond between two like atoms of a non-metal or metalloid to those atoms."], "caution": "Some of these results are doubtful; see the notes after them.", "structure": {"cell": {"a": 9.531, "b": 18.475, "c": 8.205}, "sites": [["Ba", "4a", 0, 0, 0.25], ["Ba", "8g", 0, 0.2291, 0.25], ["Ba", "8j", 0.1504, 0.4188, 0], ["Mg", "8j", 0.2366, 0.6238, 0]], "relaxed_in": "r²SCAN", "starting_structure": "a calculated one from the Alexandria database"}, "values": {"mean_charges_e": null}, "ground_state": {"method": "r²SCAN", "program": "our DFT code", "energy_above_hull_meV_per_atom": 34, "magnetic_order": "ferromagnetic", "kind_of_order_is_decided_in_this_method": false}, "notes_on_the_results": {"notes": ["A run for this analysis departs from the ground state's: a moment differs by 0.55 μB. So one of the two isn't converged, or they are in different states. For that reason its figures, which follow, don't count as the crystal's values.", "Bader charges, in e, as each element's mean: Ba +0.69 and Mg −1.72.", "Where an element's atoms differ, their charges by site are: Ba1 +0.62, Ba2 +0.70 and Ba3 +0.71.", "The atoms' regions have mean volumes, in Å³, of: Ba 44.9 and Mg 68.3.", "The remaining notes are on the crystal's structure and ground state.", "The magnetic order is undecided, since no other order was obtained on this structure. DFT often gives a metal weak moments that the real one lacks, so this one's may not be real.", "A distortion to a lower symmetry shifts atoms by up to 0.01 Å, which is averaged out in the structure that is given."]}, "run_times": {"this_property": ["Our DFT code, r²SCAN single point with Bader charges, 2 runs (14 atoms, 128 k-points, spin-polarised): 6.0 to 29 min each on 16 vCPUs (Intel Xeon)."]}}